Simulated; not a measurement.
{"formula": "Pb2InI5", "space_group": "I4/mcm", "property": "electronic permittivity and Born charges", "method": {"name": "HSE06 perturbation theory, with the ions held, on the structure from r²SCAN+rVV10", "program": "dft", "known_error": "In our tests of HSE06 on 19 crystals without moments, the electronic permittivity was typically 2% from the measured one, and at worst 35% too low."}, "notes": ["The indices and the reflectance, at normal incidence, hold well below the gap and above the vibrations, and the polarisability is by Clausius and Mossotti's relation. A single permittivity is a mean over directions, and the single index and the reflectance follow from the mean electronic permittivity. The principal indices are listed lowest first, and the birefringence is their spread.", "Tensors have x along a and y in the plane of a and b, and a Born tensor is that of the atom at its site's listed position, with a row for each direction of the field. An element's sites are numbered in the structure's order.", "The structure's stability wasn't tested in HSE06.", "The values leave out spin–orbit coupling.", "The remaining notes are on the crystal's structure and ground state.", "Without spin–orbit coupling, the gap in r²SCAN+rVV10 of a halide of Tl or Pb is typically about 10% too narrow.", "With spin–orbit coupling a gap in r²SCAN+rVV10 is usually too narrow, so it needn't be nearer the real one than the gap without."], "structure": {"cell": {"a": 8.856, "c": 15.089}, "sites": [["Pb", "8h", 0.1605, 0.6605, 0], ["In", "4a", 0, 0, 0.25], ["I", "4c", 0, 0, 0], ["I", "16l", 0.1565, 0.6565, 0.3575]], "relaxed_in": "r²SCAN+rVV10", "starting_structure": "a calculated one from the Materials Project"}, "values": {"electronic_permittivity": 7.14, "refractive_index": 2.67, "principal_refractive_indices": [2.558, 2.726, 2.726], "birefringence": 0.168, "reflectance_below_the_gap": 0.207, "electronic_polarisability_Å3_per_formula_unit": 47.4, "electronic_permittivity_tensor": [[7.43, 0, 0], [0, 7.43, 0], [0, 0, 6.54]], "born_charges_e": [{"site": "Pb", "mean": 3.95, "tensor": [[4.47, -0.13, 0], [-0.13, 4.47, 0], [0, 0, 2.93]]}, {"site": "In", "mean": 2.47, "tensor": [[2.32, 0, 0], [0, 2.32, 0], [0, 0, 2.78]]}, {"site": "I1", "mean": -2.43, "tensor": [[-3.0, 0.12, 0], [-0.12, -3.0, 0], [0, 0, -1.3]]}, {"site": "I2", "mean": -1.99, "tensor": [[-2.06, 0, -0.06], [0, -2.06, -0.06], [0.05, 0.05, -1.83]]}]}, "ground_state": {"method": "r²SCAN+rVV10", "program": "dft", "energy_above_hull_meV_per_atom": 16, "magnetic_order": "none"}, "run_times": {"this_property": ["HSE06 single point (16 atoms, 2×2×2 k-mesh): 17 s on 16 vCPUs (AMD EPYC).", "HSE06 DFPT permittivity and Born charges with their ground state (16 atoms, 2×2×2 k-mesh, further k-points of its own for the field's response): 77 s on 32 vCPUs (AMD EPYC).", "Together these used 46 vCPU-minutes."]}}